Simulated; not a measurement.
{"formula": "Cs2HgCl4", "space_group": "Pnma", "property": "relaxed structure and ground state", "method": {"name": "LDA", "program": "dft", "in_general": "The crystal is relaxed with density functional theory in a plane-wave PAW code, using LDA, the local density approximation, with spin. DFT starts from a learned potential's guess (PET-MAD or PET-OMat) where that lies near the starting structure, and from the starting structure too where the guess goes far. A few collinear magnetic orders are tried wherever a moment survives, and the relaxation keeps the starting symmetry unless such an order lowers it. All this is at 0 K, for perfectly ordered crystals, without zero-point energy, spin–orbit coupling, a Hubbard U or long-range dispersion forces.", "caveats": ["Its PAW files were made for PBE, and in tests two programs' LDA formation energies typically differed by 0.01 eV per atom, and by 0.02 in oxides."]}, "structure": {"cell": {"a": 9.589, "b": 7.228, "c": 12.848}, "sites": [["Cs", "4c", 0.0205, 0.25, 0.1699], ["Cs", "4c", 0.3852, 0.25, 0.9186], ["Hg", "4c", 0.2864, 0.25, 0.5783], ["Cl", "4c", 0.0372, 0.25, 0.9019], ["Cl", "4c", 0.1785, 0.25, 0.4019], ["Cl", "8d", 0.1682, 0.521, 0.6541]], "relaxed_in": "LDA", "starting_structure": "a calculated one from the Materials Project", "before_relaxation": {"space_group": "Pnma", "cell": {"a": 9.948, "b": 7.573, "c": 13.672}, "sites": [["Cs", "4c", 0.0157, 0.25, 0.1773], ["Cs", "4c", 0.3851, 0.25, 0.9252], ["Hg", "4c", 0.2881, 0.25, 0.5756], ["Cl", "4c", 0.0354, 0.25, 0.9144], ["Cl", "4c", 0.1788, 0.25, 0.4069], ["Cl", "8d", 0.1754, 0.5139, 0.6519]]}}, "values": {"volume_Å3_per_atom": 31.8, "density_g_per_cm3": 4.54, "formation_energy_eV_per_atom": -1.607, "band_gap_eV": 2.79, "least_direct_gap_eV": 2.79, "magnetic_order": "none"}, "notes_on_the_results": {"notes": ["Relaxed Cs₂HgCl₄: space group Pnma, 28 atoms in the primitive cell, 31.80 Å³ per atom, 4.54 g/cm³", "Neighbours: Cs1 has 9 Cl at 3.34 to 3.77 Å. Cs2 has 8 Cl at 3.34 to 3.67 Å [3 more Cl at 4.37 to 4.44 Å]. Hg has 4 Cl (1 at 2.42, 2 at 2.46 and 1 at 2.49 Å) [HgCl₄ tetrahedron, angles 100 to 121°]. Cl1 has 1 Hg at 2.42 Å and 4 Cs (1 at 3.34, 1 at 3.45 and 2 at 3.77 Å). Cl2 has 1 Hg at 2.49 Å and 5 Cs at 3.34 to 3.67 Å. Cl3 has 1 Hg at 2.46 Å and 4 Cs at 3.34 to 3.49 Å. The shortest Cs–Hg distance is 3.85 Å.", "Formation energy: −1.607 eV per atom, from bcc Cs (space group Im-3m), solid Hg (space group R-3m) and Cl₂ molecules.", "Magnetism: no moments survive from a start with parallel spins.", "Band gap (LDA): 2.79 eV, direct, at Γ."]}, "run_times": {"this_calculation": ["The learned potential PET-MAD, first guess at the structure, which DFT may not use (28 atoms): 12 s on 4 vCPUs (AMD EPYC).", "LDA single point, 2 runs (28 atoms): 27 s (54 k-points) and 78 s (12 k-points, spin-polarised) on 4 vCPUs.", "LDA relaxation (28 atoms, 12 k-points, 6 steps): 9 s on 16 vCPUs (AMD EPYC).", "LDA single point with band energies (28 atoms, 12 k-points, bands at 47 k-points): 19 s on 16 vCPUs (AMD EPYC).", "LDA single point with band energies (28 atoms, 12 k-points, bands at 4 k-points): 12 s on 4 vCPUs (AMD EPYC).", "Together these used 16 vCPU-minutes."]}}